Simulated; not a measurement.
{"material": "amorphous Hf₅₂Si₃₂Sr₁₆ oxide", "nominal_atomic_percent": {"Hf": 18.31, "O": 64.79, "Si": 11.27, "Sr": 5.63}, "how_its_cells_were_made": "The learned potential PET-MAD-S 1.6 cooled 6 melts of about 98 atoms (starting temperature 4000 to 4500 K) at 88 to 98 K/ps, with its pressure corrected to DFT's, to 45% of their starting temperature, and then to 300 K in a few ps. VASP, in r²SCAN+rVV10 without spin, then relaxed each glass's atoms and volume at 0 K. Springs kept the hot anions from pairing. So fast a quench leaves more disorder than a real glass has, and the composition may really crystallise or unmix.", "cell": "Number 1 of 6. One cell's values scatter about the glass's.", "atoms_in_the_cell": {"Hf": 18, "O": 64, "Si": 11, "Sr": 6}, "structure": {"method": "A learned potential's quench, last relaxed in r²SCAN+rVV10 by our DFT code.", "cubic_cell_side_angstrom": 11.071, "positions_angstrom": {"Hf": [[8.83, 2.57, 1.43], [4.22, 7.81, 5.62], [5.39, 2.66, 3.4], [1.55, 5.11, 4.48], [9.43, 9.88, 0.77], [9.09, 9.09, 8.81], [4.67, 10.35, 2.34], [8.9, 1.4, 8.89], [1.17, 0.38, 2.54], [0.65, 2.67, 9.94], [6.04, 9.94, 8.01], [0.95, 10.81, 8.78], [6.69, 7.75, 2.72], [1.43, 5.97, 0.8], [6.19, 8.11, 10.59], [3.44, 7.98, 9.0], [9.19, 6.5, 0.49], [0.62, 7.71, 6.69]], "O": [[4.11, 3.25, 1.76], [10.35, 1.51, 2.91], [3.34, 9.68, 5.47], [8.18, 2.02, 7.12], [10.88, 6.44, 8.04], [10.74, 9.19, 7.73], [8.36, 8.72, 5.47], [2.27, 4.66, 6.19], [2.13, 4.0, 0.06], [6.11, 10.16, 5.99], [4.56, 5.8, 6.28], [1.69, 0.42, 4.43], [10.88, 5.46, 10.58], [4.85, 6.73, 9.99], [8.23, 6.75, 3.76], [7.15, 6.75, 0.87], [0.42, 3.46, 4.59], [8.65, 8.41, 1.83], [8.22, 6.15, 6.43], [4.42, 8.49, 3.43], [4.74, 0.85, 3.57], [10.13, 2.13, 11.0], [7.46, 9.94, 10.72], [9.65, 8.19, 10.56], [10.99, 10.02, 1.92], [9.08, 2.78, 4.9], [10.04, 10.64, 9.88], [0.9, 4.18, 8.62], [1.67, 2.08, 1.69], [5.14, 6.25, 2.58], [1.74, 11.02, 6.97], [1.93, 6.49, 9.81], [9.06, 3.51, 8.98], [6.19, 7.44, 5.0], [10.85, 1.58, 8.41], [4.85, 9.32, 9.7], [8.27, 0.46, 1.39], [8.4, 4.33, 0.39], [2.5, 7.56, 7.1], [0.19, 6.38, 5.19], [2.84, 7.19, 1.5], [8.03, 10.68, 8.15], [6.81, 9.7, 3.48], [4.87, 8.25, 7.46], [8.36, 6.0, 9.64], [2.04, 9.31, 9.4], [6.92, 2.91, 2.17], [6.5, 4.11, 9.59], [10.9, 6.63, 1.72], [1.94, 4.68, 2.42], [8.27, 0.27, 5.03], [5.1, 0.52, 8.16], [7.37, 1.53, 10.33], [6.49, 2.28, 5.08], [7.23, 8.24, 8.75], [4.3, 3.32, 7.34], [4.09, 3.65, 4.68], [1.94, 1.21, 9.8], [0.76, 9.14, 5.22], [9.74, 3.9, 2.61], [2.8, 10.49, 1.94], [5.54, 0.44, 0.86], [5.63, 8.82, 1.29], [2.94, 6.66, 4.15]], "Si": [[0.65, 5.67, 9.17], [7.78, 7.13, 5.27], [7.36, 10.0, 4.98], [3.78, 7.1, 2.8], [7.95, 1.79, 5.55], [3.88, 4.33, 6.19], [10.25, 2.89, 3.76], [2.53, 3.4, 1.54], [8.07, 4.42, 9.85], [7.02, 0.33, 0.3], [1.85, 10.31, 5.52]], "Sr": [[9.96, 4.31, 6.8], [5.76, 4.8, 0.74], [4.67, 2.27, 9.52], [4.25, 1.1, 6.05], [10.35, 8.13, 3.54], [6.28, 5.96, 7.94]]}}, "density": {"method": "The volume that VASP's r²SCAN+rVV10 gave after the learned potential's quench.", "known_error": "It was 4% from the measured density (root mean square) in 45 oxide glasses and dense films.", "g_per_cm3": 6.21}, "thermal_conductivity": {"method": "Calculated by the harmonic theory of Allen and Feldman, in r²SCAN+rVV10 without spin, by our plane-wave PAW DFT code. That relaxed the cell's atoms again at its volume, to 0.003 eV/Å, and found its force constants by perturbation theory, at 500 eV and Γ. They were interpolated to 4×4×4 wavevectors, with the long-ranged forces of the Born charges. A mode's diffusivity sums its couplings to the others by the heat flux, and we gave that sum's delta function a Gaussian's standard deviation of 1.2 meV, which is four spacings of the lower half of the modes. The modes have Bose–Einstein statistics, and the structure is frozen at every temperature. Anharmonicity, the long free paths of sound waves, any electrons' heat and a film's interfaces are left out.", "known_error": "It usually reads low, and it failed its check on films. For about 55 bulk oxide glasses at room temperature, it gave a median 0.8 of the measured value, and 0.65 to 1.1 for eight in ten. About a quarter of those were measured as diffusivities, which we multiplied by our own heat capacities. For 19 oxide and nitride films the median was 0.8 too, but that range was 0.5 to 1.6, and it predicted the changes between one laboratory's films no better than assuming none. In–Zn and In–Ga–Zn oxides read 0.45 to 0.75, and no oxide of Hf or Zr could be checked. Other temperatures are nearly unchecked, and the cold values can be much lower still, as Si₃N₄'s was at 100 K.", "at_300_k_w_per_m_k": 0.56, "along_x_y_and_z_at_300_k_w_per_m_k": [0.544, 0.542, 0.593], "by_temperature_w_per_m_k": {"100 K": 0.322, "150 K": 0.413, "200 K": 0.478, "250 K": 0.525, "300 K": 0.56, "400 K": 0.606, "500 K": 0.633, "600 K": 0.651}}, "dielectric_response": {"method": "Perturbation theory in r²SCAN+rVV10 by our DFT code, on a shifted 2×2×2 mesh, with the ions' part from the harmonic modes at Γ. One soft mode can dominate that part in a cell.", "known_error": "These weren't themselves checked against measurements. In 356 oxide cells both constants were a median 2% above those of a method in VASP, whose static constant erred by about 25% against measured oxides. That one was 1.6 to 1.8 times too high for five of nine films with much La or Zr, and only 0.4 to 0.6 of the four highest measured constants, those of Nb₂O₅, SrTa₂O₆, LaLuO₃ and a bismuth borate.", "electronic_dielectric_constant": 3.32, "static_dielectric_constant": 11.7, "mean_born_charges_e": {"Hf": 4.63, "O": -2.1, "Si": 3.25, "Sr": 2.56}}, "run_times": ["r²SCAN+rVV10 relaxation, perturbation theory with a field and Allen–Feldman sums in our DFT code (99 atoms): 617 s on 16 vCPUs (AMD EPYC)."]}